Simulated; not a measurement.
{"formula": "ZrFe4Ge2", "space_group": "Pnnm", "property": "orbital make-up of the electronic states", "method": {"name": "r²SCAN, with Löwdin's projections of the states", "program": "our DFT code", "known_error": "In our tests on 61 crystals, our DFT code and VASP agreed within 0.05 eV on a centre and 1 point on a share nine times in ten, but another choice of orbitals often changes a share by 10 to 60% of itself, and typically moves a centre by 0.1 eV, or by 0.3 for an early metal's d and 0.7 for a metal's p."}, "notes": ["Our DFT code projects the states on free atoms' orbitals, made orthogonal by Löwdin's method, and our own script averages over energy, so counts and shares are approximate.", "A shell's centre is the mean energy of the middle 80% of its filled states, over all its element's atoms, and its marks are the means around their 10% and 90% points. Its count includes its share of the bonds, so a formally empty shell has one too.", "Energies are from the Fermi level, and states are counted down to −12 eV, or −17 for Zr 4d, Ge 4s and Ge 4p. A shell may have gaps between its marks, so its centre is a mean and needn't be a level. Weight in a distant band can pull a mark far out, and the centre too.", "Densities of states are of both spins, and are converged to about 5%, except beside narrow peaks and in dips. Those at the Fermi level are averaged over about 0.1 eV, so beside a steep edge they take in its tail.", "The rest of the states lies in shells that aren't named, such as most elements' outer s, or in no orbital, as between the atoms. Most metals' empty p shells aren't projected on, so their neighbours' counts and shares take in part of that weight.", "The remaining notes are on the crystal's structure and ground state.", "r²SCAN puts the magnetic metals Cr, Fe and Co too low in energy beside many of their compounds, so one that has been made can seem unstable, most of all where that element is among its competing phases.", "r²SCAN can give a metal moments that are too large, or that the real one lacks, and can choose the wrong order."], "values": {"filled_shells": {"Zr 4d": {"electrons_per_atom": 3.2, "centre_eV": -2.41, "lower_mark_eV": -6.6, "upper_mark_eV": -0.6}, "Fe 3d": {"electrons_per_atom": 6.8, "centre_eV": -2.61, "lower_mark_eV": -4.6, "upper_mark_eV": -0.9}, "Ge 4s": {"electrons_per_atom": 1.4, "centre_eV": -9.77, "lower_mark_eV": -10.8, "upper_mark_eV": -5.6}, "Ge 4p": {"electrons_per_atom": 3.4, "centre_eV": -3.87, "lower_mark_eV": -6.0, "upper_mark_eV": -1.2}}, "states_at_the_fermi_level_per_eV_per_atom": 0.43, "mean_states_per_eV_per_atom_in_ranges_from_the_fermi_level": {"−1.5 to 0 eV": 0.89, "−0.3 to 0 eV": 0.46, "0 to 0.3 eV": 0.5, "0 to 1.5 eV": 0.59}, "shares_at_the_fermi_level_percent": {"Fe 3d": 58, "Zr 4d": 20, "Ge 4p": 15, "Ge 4s": 1, "the rest": 7}, "states_at_the_fermi_level_per_eV_per_atom_of_its_element": {"Zr 4d": 0.59, "Fe 3d": 0.43, "Ge 4s": 0.015, "Ge 4p": 0.22}}, "structure": {"cell": {"a": 6.558, "b": 7.505, "c": 4.052}, "sites": [["Zr", "2a", 0, 0, 0], ["Fe", "4g", 0.1392, 0.3751, 0], ["Fe", "4g", 0.4299, 0.147, 0], ["Ge", "4g", 0.2608, 0.6852, 0]], "relaxed_in": "r²SCAN", "starting_structure": "a calculated one, made by putting other elements into a structure from the Materials Project or the Crystallography Open Database and relaxing it with the learned potential PET-OMat"}, "ground_state": {"method": "r²SCAN", "program": "our DFT code", "energy_above_hull_meV_per_atom": 42, "magnetic_order": "ferromagnetic"}, "notes_on_the_results": {"notes": ["Within 1.5 eV of the Fermi level the density of states, per eV and atom and averaged over about 0.1 eV, is highest (1.35) at −1.35 eV. Within 1.5 eV of the Fermi level it is lowest (0.41) at −0.05 eV.", "The remaining notes are on the crystal's structure and ground state.", "The crystal's relaxation began in space group P4_2/mnm with 14 atoms in the primitive cell, and didn't keep that symmetry."]}, "run_times": {"this_property": ["Our DFT code, r²SCAN single point with density of states (14 atoms, 270 k-points, 1,440-point k-mesh for the density of states, spin-polarised): 1.8 min on 16 vCPUs (AMD EPYC)."]}}